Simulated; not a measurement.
{"formula": "LaAu2Si2", "space_group": "I4/mmm", "property": "phonon-limited electrical resistivity", "method": {"name": "Harmonic phonons and their coupling to the electrons by linear response in PBEsol, with spin–orbit coupling, and then the Boltzmann equation, whose result our own script scales to the converged plasma energy", "program": "dft", "known_error": "In our tests on 16 heavy metals it gave 0.6 to 1.3 times the measured resistivities, and typically 0.85 times."}, "notes": ["The mesh of phonons stands for a supercell 12 Å wide. The electrons' smearing of 0.4 eV, with which the phonons were calculated, can hide a weak charge-density wave. For the sums over the Fermi surface, the phonons and their coupling were interpolated onto a much denser mesh.", "The resistivity that is given without an axis is the inverse of the conductivity's mean over directions, the mean free path is a mean too, and the plasma energy a root mean square.", "In our tests on 19 superconductors, which were without spin–orbit coupling, λ in PBEsol missed the value inferred from experiment by a factor of 1.4 on average.", "It's in PBEsol since the DFT code's linear response in r²SCAN doesn't take spin–orbit coupling."], "caution": "Some of these results are doubtful; see the notes after them.", "values": {"resistivity_300K_microohm_cm": 18, "resistivity_by_axis_300K_microohm_cm": {"a": 20, "c": 16}, "resistivity_rise_300K_percent_per_K": 0.36, "resistivity_77K_microohm_cm": 3.4, "resistivity_of_8nm_wire_along_best_of_three_axes_300K_microohm_cm": 34, "current_weighted_mean_free_path_300K_nm": 10, "drude_lifetime_300K_fs": 12, "electronic_thermal_conductivity_by_wiedemann_franz_300K_W_per_m_K": 41, "plasma_energy_eV": 4.7, "plasma_energy_by_axis_eV": {"a": 4.7, "c": 4.7}, "root_mean_square_fermi_speed_1e6_m_per_s": 0.76, "states_of_both_spins_at_fermi_level_per_eV_per_atom": 0.28, "electron_phonon_coupling_lambda": 0.33, "transport_electron_phonon_coupling": 0.35, "phonon_energy_below_which_half_of_the_transport_coupling_lies_meV": 8.9, "phonon_energy_below_which_half_of_the_resistivity_at_77K_lies_meV": 8.1}, "structure": {"cell": {"a": 4.374, "c": 10.238}, "sites": [["La", "2a", 0, 0, 0], ["Au", "4d", 0, 0.5, 0.25], ["Si", "4e", 0, 0, 0.3844]], "relaxed_in": "r²SCAN", "starting_structure": "a measured one from the Crystallography Open Database"}, "ground_state": {"method": "r²SCAN", "program": "dft", "energy_above_hull_meV_per_atom": 0, "magnetic_order": "none"}, "notes_on_the_results": {"notes": ["The values aren't for the structure given, but for the one to which it relaxes again in PBEsol without spin–orbit coupling, where its volume is 2.7% smaller.", "In μΩ cm, the resistivity is 1207 times the transport coupling, λ_tr, over the square of the plasma energy in eV, times 0.96 for how fully 300 K excites the phonons, and times 0.98 for the rest: the current favours the states that scatter least, and the bands change within kT of the Fermi level. The rise with temperature and the value at 77 K are by Ziman's formula, which at 77 K lay 10 to 80% above the full Boltzmann equation in our tests.", "The wire is a square one along c, the best of three directions at right angles, whose walls scatter every electron diffusely. Wires in other directions may differ: in our two tests on cubic metals, they gave up to 7% more in NiAl, and about twice as much in ReO₃.", "The mean free path isn't scaled to the converged plasma energy, and its convergence with the mesh for the Fermi surface wasn't checked. With an eighth of the points on the mesh for the Fermi surface, the resistivity comes out 1% lower, and the wire's differs by 2%. The full mesh's density of states is within 3% of the converged one. The phonons' own mesh wasn't refined. At q = (0.5, 0, 0.5) in the reciprocal axes of the cell that is given, where a distortion would double the primitive cell, the phonons are merely interpolated, so an instability there could be missed."]}, "run_times": {"this_property": ["PBEsol single point, 2 runs (5 atoms): 8 s (972 k-points) and 9 s (128 k-points) on 4 vCPUs (AMD EPYC).", "PBEsol relaxation (5 atoms, 400 k-points, 6 steps): 9 s on 4 vCPUs (AMD EPYC).", "PBEsol+SOC DFPT electron–phonon coupling with its ground state, Boltzmann resistivity and Eliashberg equations (5 atoms, 432 k-points, 16-point q-mesh, 8,192-point fine k- and q-mesh): 2.6 h on 60 vCPUs (Intel Xeon).", "Together these used 157 vCPU-hours."]}}